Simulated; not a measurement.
{"formula": "BaRh4As12", "space_group": "Im-3", "property": "optical response and colour of a metal", "method": {"name": "r²SCAN", "program": "dft", "known_error": "In our tests on 21 metals, its reflectance near 633 nm missed the measured one by 4 percentage points in the median, but by 19 to 28 in copper, TiN and AuAl₂, and in an earlier test by 38 in VN."}, "notes": ["The spectrum is that of independent particles, without local fields or spin–orbit coupling. The free electrons' damping isn't calculated, but taken as 0.1 eV. The transitions between bands are smeared by 0.1 eV, and their lifetimes, which would smooth peaks and dips, are left out.", "A reflectance is a flat surface's at normal incidence, and the colour is that of its mirror reflection in daylight. They and ε are means over polarisations. The film is free-standing and has that mean ε, and the sunlight is AM1.5G. The sphere is far smaller than the wavelength, and a value for a range is a mean over photon energy.", "The lowest plasmon is taken as the first energy at which ε₁ rises through zero with an ε₂ under 2, or under 5 if that zero is sharp. The strongest peak of energy loss can lie far higher. Over 8 eV ε₁ often grazes zero, so the plasmon can be many eV wide, and another zero could have counted. Its energy hasn't been tested against measurement."], "structure": {"cell": {"a": 8.627}, "sites": [["Ba", "2a", 0, 0, 0], ["Rh", "8c", 0.25, 0.25, 0.25], ["As", "24g", 0, 0.1495, 0.3536]], "relaxed_in": "r²SCAN", "starting_structure": "a calculated one from the Alexandria database"}, "values": {"unscreened_plasma_energy_of_free_electrons_eV": 2.26, "lowest_plasmon_eV": 18.42, "interband_onset_eV": null, "reflectance_percent": {"450 nm": 50, "550 nm": 49, "633 nm": 43, "650 nm": 42}, "permittivity_at_633_nm": {"ε1": 20, "ε2": 9.2}, "interband_ε2": {"0.5 eV": 39, "0.75 eV": 16, "1 eV": 14, "1.25 eV": 10, "1.5 eV": 7.6, "2 eV": 9.9, "3 eV": 28, "5 eV": 11}, "colour_CIELAB": {"L*": 75, "a*": -4, "b*": -3, "C*": 5}, "sunlight_absorbed_by_an_opaque_piece_percent": 55, "daylight_through_a_10_nm_film_percent": 22, "absorption_of_a_small_sphere_in_water_um2_per_um3": {"400 to 700 nm": 5.8, "700 to 1350 nm": 4.9}, "mean_interband_ε2_from_800_to_2500_nm": 14}, "ground_state": {"method": "r²SCAN", "program": "dft", "energy_above_hull_meV_per_atom": 39, "magnetic_order": "none"}, "notes_on_the_results": {"notes": ["The mean ε₁ first rises through zero at 0.80 eV, but with an ε₂ of 16 that is too damped to count as a plasmon. The lowest zero that is sharp, or has little loss, is the plasmon at 18.42 eV.", "Up to 8 eV, the mean ε₂ of the transitions between bands has a local peak of 28 at 3.1 eV. It is already over 1 at 0.3 eV, the lowest energy that is looked at, so no onset is given. A clear window, in which it stays under 1 just above the plasmon, is looked for only where the plasmon lies under 5 eV.", "Between 0.5 and 5 eV, a small sphere of it in water absorbs with its most prominent peak at 1.22 eV, where its cross-section for each volume is 6.5 μm² per μm³ and ε is 6.4 + 11i. By 5 eV that cross-section has risen further, to 46. The sphere's plasmon needs ε₁ near −3.5 and a small ε₂."]}, "run_times": {"this_property": ["r²SCAN single point with independent-particle optics (17 atoms, 6×6×6 k-mesh, 251 bands, k·p interpolation between the k-points): 87 s on 4 vCPUs (AMD EPYC)."]}}